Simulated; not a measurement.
{"formula": "CrPd9Sb2", "space_group": "P4/mmm", "property": "altermagnetism and spin splitting", "method": {"name": "r²SCAN", "program": "dft", "known_error": "Its classing of a given order agreed with a second analysis for all 137 antiferromagnets in our tests, so it is as sure as the calculated order and structure."}, "notes": ["In the calculated order, spins are opposed in all of the Cr–Cr pairs at 3.98 Å and in none at 5.63 Å. The real crystal's pattern can be another.", "The values leave out spin–orbit coupling.", "The remaining notes are on the crystal's structure and ground state.", "r²SCAN puts the magnetic metals Cr, Fe and Co too low in energy beside many of their compounds, so one that has been made can seem unstable, most of all where that element is among its competing phases.", "r²SCAN can give a metal moments that are too large, or that the real one lacks, and can choose the wrong order."], "structure": {"cell": {"a": 3.982, "c": 11.934}, "sites": [["Cr", "1a", 0, 0, 0], ["Pd", "1c", 0.5, 0.5, 0], ["Pd", "2e", 0, 0.5, 0.5], ["Pd", "2h", 0.5, 0.5, 0.3339], ["Pd", "4i", 0, 0.5, 0.1621], ["Sb", "2g", 0, 0, 0.3243]], "relaxed_in": "r²SCAN", "starting_structure": "a calculated one from the Alexandria database"}, "values": {"is_altermagnet": false, "largest_spin_moment_within_a_sphere_μB": 3.54}, "ground_state": {"method": "r²SCAN", "program": "dft", "energy_above_hull_meV_per_atom": 34, "magnetic_order": "antiferromagnetic"}, "notes_on_the_results": {"notes": ["It isn't an altermagnet, since a translation takes one spin's atoms to the other's, which makes the two spins' bands the same at every k-point. None of the orders that were searched is one."]}}